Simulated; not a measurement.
{"formula": "FeAu5", "space_group": "C2/m", "property": "magnetic ground state among collinear orders", "method": {"name": "r²SCAN", "program": "dft", "known_error": "On metals of V to Ni other than oxides and halides in our tests, it told rightly whether a magnet has a net moment or is an antiferromagnet in 82 of 96, made strong magnets' net moments 14% too large on average, and gave moments to 13 of 22 that have no magnetic order. Its competing phases and elements may have used any of our builds. Put on one zero, their energies agreed within 0.13 meV per atom in nine of ten, but about one magnetic run in fifty ended in another state."}, "notes": ["The moments are spins alone, and a site's is that within a sphere whose radius is about 0.4 of its atom's shortest bond.", "The values with spin–orbit coupling rest on a further run, with no atom moved and the spins started along c. All the others leave it out.", "r²SCAN puts the magnetic metals Cr, Fe and Co too low in energy beside many of their compounds, so one that has been made can seem unstable, most of all where that element is among its competing phases.", "Plain r²SCAN's moments in the antiferromagnetic metals that we tested were about right where the measured ones are large, but 1 to 2 μB too high where those are about 2 μB or less. Plain r²SCAN also gives moments, small or large, to many metals that have no magnetic order."], "caution": "Some of these results are doubtful; see the notes after them.", "structure": {"cell": {"a": 9.047, "b": 4.004, "c": 5.927, "beta": 108.93}, "sites": [["Fe", "2a", 0, 0, 0], ["Au", "2c", 0, 0, 0.5], ["Au", "4i", 0.341, 0, 0.6779], ["Au", "4i", 0.3307, 0, 0.161]], "relaxed_in": "r²SCAN", "starting_structure": "a calculated one from the Alexandria database"}, "values": {"magnetic_order": "antiferromagnetic", "kind_of_order_is_decided_in_this_method": true, "net_moment_μB_per_formula_unit": 0.0, "site_moments_μB": {"Fe": [3.34, -3.34]}, "with_spin_orbit": {"sizes_of_spin_moments_μB": {"Fe": 3.35}}, "without_it_on_the_same_k_points": {"sizes_of_spin_moments_μB": {"Fe": 3.34}}, "list_of_orders": [{"order": "the ground state's order (spins opposed in all of the Fe–Fe pairs at 4.00 Å, half at 4.95 Å and all at 5.93 Å)", "energy_meV_per_magnetic_atom": -32}, {"order": "spins opposed in none of the Fe–Fe pairs at 4.00 Å, none at 4.95 Å and all at 5.93 Å", "energy_meV_per_magnetic_atom": -18.4}, {"order": "spins opposed in all of the Fe–Fe pairs at 4.00 Å, half at 4.95 Å and none at 5.93 Å", "energy_meV_per_magnetic_atom": -18.4}, {"order": "parallel spins", "energy_meV_per_magnetic_atom": 0}]}, "ground_state": {"method": "r²SCAN", "program": "dft", "energy_above_hull_meV_per_atom": 56}, "notes_on_the_results": {"notes": ["By their coarse meshes of k-points, the list's energies can be several meV off.", "The crystal's relaxation moved far from the starting structure.", "Spins are opposed in all of the Fe–Fe pairs at 4.00 Å and in half at 4.95 Å. The spins form alternating (1 1 −1) layers, 3.3 Å apart.", "This is the lowest state found from 19 collinear starts. The list's distances and energies, per Fe, are from rougher runs with fewer k-points, on one structure close to the final one. With the two compared states relaxed and with the full k-points, this state lies 12.0 meV per Fe below parallel spins. The list leaves out further states, from +34 up.", "By our own fit to the orders' energies, the couplings compete. So a non-collinear order, which this search leaves out, may be lower.", "In its magnetic order, a distortion strains the crystal by up to 1.0% and shifts atoms by up to 0.01 Å, which is averaged out in the structure that is given."]}}